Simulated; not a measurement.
{"formula": "Ba4AsNI2", "space_group": "P2/m", "property": "relaxed structure and formation energy", "method": {"name": "r²SCAN+rVV10", "program": "dft"}, "notes": ["A learned potential took the relaxation's first steps, and DFT finished it. No distortion of lower symmetry was looked for, except any that an order of spins or orbitals brings, so the crystal may be unstable against one.", "The values with spin–orbit coupling rest on a further run, with no atom moved. All the others leave it out.", "The hull is built from a list of measured and predicted phases of these elements, in the same method. Most of those were relaxed by a learned potential and then loosely by DFT, which in a few left the potential's cell as it was.", "A label such as Ba1 counts that element's sites, in the structure's order.", "Our list of phases has no other structure of this formula, so none was compared.", "The gap in r²SCAN+rVV10 is typically 20 to 30% too narrow, by our tests."], "values": {"formation_energy_eV_per_atom": -1.474, "energy_above_hull_meV_per_atom": 60, "cohesive_energy_eV_per_atom": 3.93, "band_gap_eV": 1.16, "gap_is_direct": true, "least_direct_gap_eV": 1.16, "density_g_per_cm3": 5.09, "volume_Å3_per_atom": 36.38, "magnetic_order": "none", "formation_energy_with_spin_orbit_eV_per_atom": -1.468, "band_gap_with_spin_orbit_eV": 1.14, "least_direct_gap_with_spin_orbit_eV": 1.14, "dimensions_of_bonding": 3, "is_polar": false, "nearest_neighbours_Å": {"Ba–N": 2.79, "Ba–As": 3.16, "Ba–I": 3.57}, "neighbours": {"Ba1": "2 N at 2.96 Å, 1 As at 3.16 Å and 3 I (1 at 3.58 and 2 at 3.72 Å) [BaN₂AsI₃ octahedron, angles 75 to 99°]", "Ba2": "1 N at 2.79 Å, 2 As at 3.17 Å and 3 I (2 at 3.57 and 1 at 3.90 Å) [BaNAs₂I₃ octahedron, angles 74 to 100°]", "As": "6 Ba (2 at 3.16 and 4 at 3.17 Å)", "N": "6 Ba (2 at 2.79 and 4 at 2.96 Å)", "I1": "6 Ba (4 at 3.72 and 2 at 3.90 Å)", "I2": "6 Ba (4 at 3.57 and 2 at 3.58 Å)"}, "shortest_distances_of_other_pairs_Å": {"Ba–Ba": 3.84}, "lowest_mixture_of_other_formulas": [{"formula": "Ba2AsI", "space_group": "R-3m", "share_of_atoms": 0.5, "formation_energy_eV_per_atom": -1.756, "structure_is_by_analogy": true}, {"formula": "Ba2NI", "space_group": "R-3m", "share_of_atoms": 0.5, "formation_energy_eV_per_atom": -1.312, "structure_is_by_analogy": true}], "energy_above_that_mixture_meV_per_atom": 60}, "structure": {"cell": {"a": 7.769, "b": 4.516, "c": 8.718, "beta": 107.93}, "sites": [["Ba", "2m", 0.2899, 0, 0.813], ["Ba", "2n", 0.2679, 0.5, 0.1885], ["As", "1a", 0, 0, 0], ["N", "1e", 0.5, 0.5, 0], ["I", "1f", 0, 0.5, 0.5], ["I", "1g", 0.5, 0, 0.5]], "relaxed_in": "r²SCAN+rVV10", "before_relaxation": {"source": "a calculated one from the Alexandria database", "space_group": "P2/m", "cell": {"a": 7.906, "b": 4.576, "c": 8.856, "beta": 107.91}, "sites": [["Ba", "2m", 0.2888, 0, 0.8135], ["Ba", "2n", 0.2659, 0.5, 0.1877], ["As", "1a", 0, 0, 0], ["N", "1e", 0.5, 0.5, 0], ["I", "1f", 0, 0.5, 0.5], ["I", "1g", 0.5, 0, 0.5]]}}, "notes_on_the_results": {"notes": ["Through its 1 As, 2 N and 3 I, Ba1 shares edges with 12 Ba, and corners with 6 Ba (Ba–N/As/I–Ba 180°). Through its 2 As, 1 N and 3 I, Ba2 shares edges with 12 Ba, and corners with 6 Ba (Ba–N/As/I–Ba 180°).", "The formation energy is relative to bcc Ba, grey As, N₂ molecules and solid I₂.", "No moments survive from a start with parallel spins.", "The band gap is direct, at Γ."], "on_the_method": {"known_error": "On compounds with a large volume per atom in our tests, it missed measured formation enthalpies by 0.06 eV per atom and volumes by 1.7% on average. Its competing phases and elements may have used any of our builds. Put on one zero, their energies agreed within 0.13 meV per atom in nine of ten, but about one magnetic run in fifty ended in another state."}}, "run_times": {"relaxation_and_ground_state": ["The learned potential PET-MAD, first guess at the structure, which DFT may not use (8 atoms): 11 s on 4 vCPUs (AMD EPYC).", "r²SCAN+rVV10 single point, 2 runs (8 atoms): 9 s (24 k-points) and 18 s (32 k-points, spin-polarised) on 4 vCPUs (Intel Xeon).", "r²SCAN+rVV10 relaxation (8 atoms, 32 k-points, 5 steps): 9 s on 4 vCPUs (AMD EPYC).", "r²SCAN+rVV10 relaxation (8 atoms, 140 k-points, 4 steps): 20 s on 16 vCPUs (Intel Xeon).", "r²SCAN+rVV10 single point with band energies (8 atoms, 32 k-points, bands at 92 k-points): 8 s on 16 vCPUs (Intel Xeon).", "r²SCAN+rVV10 single point with band energies (8 atoms, 32 k-points, bands at 23 k-points): 16 s on 4 vCPUs (Intel Xeon).", "r²SCAN+rVV10+SOC single point with band energies (8 atoms, 24 k-points, bands at 11 k-points): 10 s on 16 vCPUs (Intel Xeon).", "Together these used 14 vCPU-minutes."]}}